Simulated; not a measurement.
{"formula": "V2O5", "space_group": "P2_1/c", "property": "effective masses", "method": {"name": "r²SCAN+rVV10 without spin–orbit coupling or phonons, as the bare bands' conductivity masses, averaged over each edge's carriers at 300 K", "program": "The DFT code and BoltzTraP2 26.3.1", "known_error": "We have no test on bands as narrow as its holes', whose masses depend strongly on the functional, and whose real carriers often hop as small polarons, while in our tests the electrons' masses of 12 semiconductors were 8% off HSE06's."}, "notes": ["A carrier's mass is the harmonic mean over directions.", "The distance to the next band is the least at one k-point, among the states within 0.1 eV of the edge.", "Coordinates of k are in the reciprocal axes of the conventional cell.", "The remaining notes are on the crystal's structure and ground state.", "In our tests on thirteen oxides of pentavalent V, the gap in r²SCAN was from 13% narrower than the measured one to 30% wider, and more often wider."], "caution": "Some of these results are doubtful; see the notes after them.", "structure": {"cell": {"a": 9.756, "b": 5.182, "c": 7.327, "beta": 112.77}, "sites": [["V", "4e", 0.1111, 0.041, 0.2915], ["V", "4e", 0.3798, 0.7073, 0.2112], ["O", "4e", 0.0444, 0.1425, 0.7226], ["O", "4e", 0.1828, 0.5704, 0.6378], ["O", "4e", 0.2398, 0.479, 1.0226], ["O", "4e", 0.3621, -0.1183, 0.9107], ["O", "4e", 0.4727, 0.479, 0.7888]], "relaxed_in": "r²SCAN+rVV10", "starting_structure": "a calculated one from the Materials Project"}, "values": {"electron_mass_mₑ": 1.6, "electron_masses_by_direction_mₑ": {"along b": 1.1, "at 20° from the normal to the bc plane": 1.2, "at 20° from c": 7.5}, "electron_density_of_states_mass_mₑ": 2.0, "effective_density_of_conduction_states_at_300_K_per_cm3": 7.1e+19, "conduction_bottom_at": "zone-boundary point k = (0.5, 0, 0)", "distance_to_the_next_conduction_band_eV": 0.0, "hole_mass_mₑ": 6.5, "hole_masses_by_direction_mₑ": {"at 3° from c": 3.4, "at 3° from the normal to the bc plane": 9.6, "along b": 16}, "hole_density_of_states_mass_mₑ": 14, "effective_density_of_valence_states_at_300_K_per_cm3": 1.4e+21, "valence_top_at": "zone-boundary point k = (0.5, 0.5, −0.5)", "distance_to_the_next_valence_band_eV": 0.0}, "ground_state": {"method": "r²SCAN+rVV10", "program": "dft", "energy_above_hull_meV_per_atom": 39, "magnetic_order": "none"}, "notes_on_the_results": {"notes": ["Two bands meet at the valence top.", "HSE06 puts the valence top at Γ, so the holes' masses may differ from these.", "The remaining notes are on the crystal's structure and ground state.", "The crystal's relaxation moved far from the starting structure.", "The crystal's strongest bonds, judged by their lengths, formed layers before its relaxation, and now form a three-dimensional network.", "The crystal lies 39 meV per atom above another structure of this formula, one from our own calculations in space group P4/n.", "Another structure of this formula, a measured one (COD 2020756) in space group Pmmn, lies 26 meV per atom below the crystal."]}, "run_times": {"this_property": ["r²SCAN+rVV10 single point with band energies, 5 runs (28 atoms, 36 k-points): from 14 s (bands at 52 k-points) to 44 s (bands at 320 k-points) on 16 vCPUs, summing to 2.6 min.", "BoltzTraP2, band interpolation and Boltzmann transport (28 atoms, 10 bands, 549 irreducible k-points): 9 s on 4 vCPUs (AMD EPYC).", "Together these used 42 vCPU-minutes."]}}